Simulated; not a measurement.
{"formula": "Hf3Rh4Si4", "space_group": "Immm", "property": "Bader charges", "method": {"name": "r²SCAN, with Bader's analysis of the density", "program": "our DFT code", "known_error": "In our tests on over 100 crystals, our DFT code's and VASP's mean charges of an element differed by 0.01 e in the median, and by about 0.3 e at most, in perchlorates, where our DFT code's match a calculation with all the electrons."}, "notes": ["Sites are numbered by element in the order of the structure's list, and are given only where an element's atoms differ by 0.05 e or more.", "A Bader charge is not an oxidation state: in a salt it's usually smaller, and in an alloy it also counts how the atoms share the space.", "Our own script averages the atoms' charges, and gives any maximum of the density on a bond between two like atoms of a non-metal or metalloid to those atoms.", "Electrons between the atoms, as in an electride, count as an atom's unless the density has a maximum there.", "The values leave out spin–orbit coupling."], "structure": {"cell": {"a": 3.832, "b": 6.822, "c": 12.93}, "sites": [["Hf", "2a", 0, 0, 0], ["Hf", "4j", 0.5, 0, 0.3775], ["Rh", "8l", 0, 0.2977, 0.3275], ["Si", "4h", 0, 0.1887, 0.5], ["Si", "4i", 0, 0, 0.2188]], "relaxed_in": "r²SCAN", "starting_structure": "a calculated one from the Alexandria database"}, "values": {"mean_charges_e": {"Hf": 1.72, "Rh": -1.14, "Si": -0.15}, "charges_of_unlike_sites_e": {"Si1": -0.61, "Si2": 0.3}, "mean_basin_volumes_Å3": {"Hf": 13.3, "Rh": 18.0, "Si": 14.3}}, "ground_state": {"method": "r²SCAN", "program": "our DFT code", "energy_above_hull_meV_per_atom": 26, "magnetic_order": "none"}, "run_times": {"this_property": ["Our DFT code, r²SCAN single point with Bader charges (11 atoms, 540 k-points): 48 s on 4 vCPUs (AMD EPYC)."]}}